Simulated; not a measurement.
{"series": "A molecule breaks one of a surface atom's bonds (the etchant: H₂O; the surface: amorphous SiO₂ with 1.4 free OH per nm²; the site: 1; the bond: to *O (a back bond); the atom's end groups: (OH)₃; the atom's bonds to the solid: 1; the earlier steps: 2 × H₂O)", "what_changes": "the proton's relay", "about": "These values are gathered from the members' own records, and the series may have further members that aren't given here. A pair of members is compared in the methods that have both. The methods disagree on it if two put it in opposite orders, each by more than any stated margin, and it's otherwise too close to tell if one is within that margin. Signs are counted likewise. A percentage is null where the mean size is within the margin. Agreement between methods doesn't show that they're right.", "quantities": [{"quantity": "the barrier from the lowest earlier minimum on the surface to the saddle, in eV", "methods_and_checks": ["Plane-wave PAW DFT on slabs in VASP 6.6.1, with no zero-point terms. A learned potential proposed the structures, r²SCAN+rVV10 converged them, and any other method is a single point on those. Where 17 saddles from the same search were set against experiments, mostly for small molecules on silicon and metals, r²SCAN+rVV10's energy from the gas was off by 0.38 eV on average (70% of their mean size), and too low in 16. Against seven measured activation energies of eliminations from silanes, halodisilanes and germanes in the gas, r²SCAN+rVV10 with zero-point terms was off by 0.18 eV on average (8%), and missed our mark on the changes between like reactions (0.28 eV off, or about 100% of their mean size). On those molecules ωB97M-V (7%) and CCSD(T) (5%) met our marks. The highest step of one atom's removal didn't predict the measured activation energies of eight whole etches of Si and SiO₂, and missed our mark. Three of those, all by halogens or their atoms, had a stage for which no path to a stable product was found, and the other five were off by 0.8 eV on average (about 80%). These checks, and any counts of repeated searches, are from calculations in our DFT code, another code. The quickest 26 of 28 steps that were searched afresh in both codes had the same sort of outcome, though in one a search found only a part of the path. Their r²SCAN+rVV10 barriers and other energies differed by a mean 0.018 eV (under 2%), and by at most 0.05 eV but for two reaction energies (0.13 and 0.28 eV), whose searches probably found different products. The other 2 weren't compared. RPBE has no dispersion term, so can put a state that dispersion binds, as it does a large adsorbed molecule, far too high. The methods' agreement is therefore also counted without it. A value “on a cluster” is a hybrid's on the slab, corrected to the named method on a cluster that is cut from it, and so isn't independent of that hybrid's."], "members": [{"member": "H₂O", "note": "Its own record lists a doubt.", "r²SCAN+rVV10": 1.09, "CCSD(T) on a cluster": 1.3, "HSE06-D3(BJ)": 1.16, "rev-vdW-DF2": 1.07, "RPBE": 1.11, "ωB97M-V on a cluster": 1.24}, {"member": "a group of the surface", "note": "Other bonds changed too, so its value isn't this step's."}, {"member": "none", "note": "Its own record lists a doubt.", "r²SCAN+rVV10": 1.49, "CCSD(T) on a cluster": 1.72, "HSE06-D3(BJ)": 1.61, "rev-vdW-DF2": 1.51, "RPBE": 1.74, "ωB97M-V on a cluster": 1.64}], "agreement": {"margin": 0.03, "all methods but CCSD(T) on a cluster and RPBE and ωB97M-V on a cluster": {"on_each_member's_sign": {"agree": 2, "disagree": 0}, "on_each_pair's_order": {"agree": 1, "disagree": 0}}, "all methods": {"on_each_member's_sign": {"agree": 2, "disagree": 0}, "on_each_pair's_order": {"agree": 1, "disagree": 0}}, "HSE06-D3(BJ) against r²SCAN+rVV10": {"on_each_member's_sign": {"agree": 2, "disagree": 0}, "on_each_pair's_order": {"agree": 1, "disagree": 0}, "mean_difference": 0.095, "mean_absolute_difference_as_percent_of_the_mean_size": 7.4, "mean_absolute_difference_in_changes_between_members_as_percent_of_their_mean_size": 12.5}, "rev-vdW-DF2 against r²SCAN+rVV10": {"on_each_member's_sign": {"agree": 2, "disagree": 0}, "on_each_pair's_order": {"agree": 1, "disagree": 0}, "mean_difference": 0.0, "mean_absolute_difference_as_percent_of_the_mean_size": 1.6, "mean_absolute_difference_in_changes_between_members_as_percent_of_their_mean_size": 10.0}, "CCSD(T) on a cluster against r²SCAN+rVV10": {"on_each_member's_sign": {"agree": 2, "disagree": 0}, "on_each_pair's_order": {"agree": 1, "disagree": 0}, "mean_difference": 0.22, "mean_absolute_difference_as_percent_of_the_mean_size": 17.1, "mean_absolute_difference_in_changes_between_members_as_percent_of_their_mean_size": 5.0}, "RPBE against r²SCAN+rVV10": {"on_each_member's_sign": {"agree": 2, "disagree": 0}, "on_each_pair's_order": {"agree": 1, "disagree": 0}, "mean_difference": 0.135, "mean_absolute_difference_as_percent_of_the_mean_size": 10.5, "mean_absolute_difference_in_changes_between_members_as_percent_of_their_mean_size": 57.5}, "ωB97M-V on a cluster against r²SCAN+rVV10": {"on_each_member's_sign": {"agree": 2, "disagree": 0}, "on_each_pair's_order": {"agree": 1, "disagree": 0}, "mean_difference": 0.15, "mean_absolute_difference_as_percent_of_the_mean_size": 11.6, "mean_absolute_difference_in_changes_between_members_as_percent_of_their_mean_size": 0.0}}}, {"quantity": "the largest rise on the whole way from the reactants to the products, any desorption included, in eV", "methods_and_checks": ["Plane-wave PAW DFT on slabs in VASP 6.6.1, with no zero-point terms. A learned potential proposed the structures, r²SCAN+rVV10 converged them, and any other method is a single point on those. Where 17 saddles from the same search were set against experiments, mostly for small molecules on silicon and metals, r²SCAN+rVV10's energy from the gas was off by 0.38 eV on average (70% of their mean size), and too low in 16. Against seven measured activation energies of eliminations from silanes, halodisilanes and germanes in the gas, r²SCAN+rVV10 with zero-point terms was off by 0.18 eV on average (8%), and missed our mark on the changes between like reactions (0.28 eV off, or about 100% of their mean size). On those molecules ωB97M-V (7%) and CCSD(T) (5%) met our marks. The highest step of one atom's removal didn't predict the measured activation energies of eight whole etches of Si and SiO₂, and missed our mark. Three of those, all by halogens or their atoms, had a stage for which no path to a stable product was found, and the other five were off by 0.8 eV on average (about 80%). These checks, and any counts of repeated searches, are from calculations in our DFT code, another code. The quickest 26 of 28 steps that were searched afresh in both codes had the same sort of outcome, though in one a search found only a part of the path. Their r²SCAN+rVV10 barriers and other energies differed by a mean 0.018 eV (under 2%), and by at most 0.05 eV but for two reaction energies (0.13 and 0.28 eV), whose searches probably found different products. The other 2 weren't compared. RPBE has no dispersion term, so can put a state that dispersion binds, as it does a large adsorbed molecule, far too high. The methods' agreement is therefore also counted without it. A value “on a cluster” is a hybrid's on the slab, corrected to the named method on a cluster that is cut from it, and so isn't independent of that hybrid's."], "members": [{"member": "H₂O", "note": "Its own record lists a doubt. It includes the relay's own desorption.", "r²SCAN+rVV10": 2.28, "CCSD(T) on a cluster": 2.07, "HSE06-D3(BJ)": 2.09, "rev-vdW-DF2": 2.06, "RPBE": 1.11, "ωB97M-V on a cluster": 2.09}, {"member": "a group of the surface", "note": "Other bonds changed too, so its value isn't this step's."}, {"member": "none", "note": "Its own record lists a doubt.", "r²SCAN+rVV10": 1.68, "CCSD(T) on a cluster": 1.72, "HSE06-D3(BJ)": 1.62, "rev-vdW-DF2": 1.57, "RPBE": 1.74, "ωB97M-V on a cluster": 1.64}], "agreement": {"margin": 0.03, "all methods but CCSD(T) on a cluster and RPBE and ωB97M-V on a cluster": {"on_each_member's_sign": {"agree": 2, "disagree": 0}, "on_each_pair's_order": {"agree": 1, "disagree": 0}}, "all methods": {"on_each_member's_sign": {"agree": 2, "disagree": 0}, "on_each_pair's_order": {"agree": 0, "disagree": 1}}, "HSE06-D3(BJ) against r²SCAN+rVV10": {"on_each_member's_sign": {"agree": 2, "disagree": 0}, "on_each_pair's_order": {"agree": 1, "disagree": 0}, "mean_difference": -0.125, "mean_absolute_difference_as_percent_of_the_mean_size": 6.3, "mean_absolute_difference_in_changes_between_members_as_percent_of_their_mean_size": 21.7}, "rev-vdW-DF2 against r²SCAN+rVV10": {"on_each_member's_sign": {"agree": 2, "disagree": 0}, "on_each_pair's_order": {"agree": 1, "disagree": 0}, "mean_difference": -0.165, "mean_absolute_difference_as_percent_of_the_mean_size": 8.3, "mean_absolute_difference_in_changes_between_members_as_percent_of_their_mean_size": 18.3}, "CCSD(T) on a cluster against r²SCAN+rVV10": {"on_each_member's_sign": {"agree": 2, "disagree": 0}, "on_each_pair's_order": {"agree": 1, "disagree": 0}, "mean_difference": -0.085, "mean_absolute_difference_as_percent_of_the_mean_size": 6.3, "mean_absolute_difference_in_changes_between_members_as_percent_of_their_mean_size": 41.7}, "RPBE against r²SCAN+rVV10": {"on_each_member's_sign": {"agree": 2, "disagree": 0}, "on_each_pair's_order": {"agree": 0, "disagree": 1}, "mean_difference": -0.555, "mean_absolute_difference_as_percent_of_the_mean_size": 31.1, "mean_absolute_difference_in_changes_between_members_as_percent_of_their_mean_size": 205.0}, "ωB97M-V on a cluster against r²SCAN+rVV10": {"on_each_member's_sign": {"agree": 2, "disagree": 0}, "on_each_pair's_order": {"agree": 1, "disagree": 0}, "mean_difference": -0.115, "mean_absolute_difference_as_percent_of_the_mean_size": 5.8, "mean_absolute_difference_in_changes_between_members_as_percent_of_their_mean_size": 25.0}}}, {"quantity": "the saddle's energy from the gas, in eV", "methods_and_checks": ["Plane-wave PAW DFT on slabs in VASP 6.6.1, with no zero-point terms. A learned potential proposed the structures, r²SCAN+rVV10 converged them, and any other method is a single point on those. Where 17 saddles from the same search were set against experiments, mostly for small molecules on silicon and metals, r²SCAN+rVV10's energy from the gas was off by 0.38 eV on average (70% of their mean size), and too low in 16. Against seven measured activation energies of eliminations from silanes, halodisilanes and germanes in the gas, r²SCAN+rVV10 with zero-point terms was off by 0.18 eV on average (8%), and missed our mark on the changes between like reactions (0.28 eV off, or about 100% of their mean size). On those molecules ωB97M-V (7%) and CCSD(T) (5%) met our marks. The highest step of one atom's removal didn't predict the measured activation energies of eight whole etches of Si and SiO₂, and missed our mark. Three of those, all by halogens or their atoms, had a stage for which no path to a stable product was found, and the other five were off by 0.8 eV on average (about 80%). These checks, and any counts of repeated searches, are from calculations in our DFT code, another code. The quickest 26 of 28 steps that were searched afresh in both codes had the same sort of outcome, though in one a search found only a part of the path. Their r²SCAN+rVV10 barriers and other energies differed by a mean 0.018 eV (under 2%), and by at most 0.05 eV but for two reaction energies (0.13 and 0.28 eV), whose searches probably found different products. The other 2 weren't compared. RPBE has no dispersion term, so can put a state that dispersion binds, as it does a large adsorbed molecule, far too high. The methods' agreement is therefore also counted without it. A value “on a cluster” is a hybrid's on the slab, corrected to the named method on a cluster that is cut from it, and so isn't independent of that hybrid's."], "members": [{"member": "H₂O", "note": "Its own record lists a doubt.", "r²SCAN+rVV10": -0.24, "CCSD(T) on a cluster": 0.19, "HSE06-D3(BJ)": 0.01, "rev-vdW-DF2": -0.12, "RPBE": 0.79, "ωB97M-V on a cluster": 0.08}, {"member": "a group of the surface", "note": "Other bonds changed too, so its value isn't this step's."}, {"member": "none", "note": "Its own record lists a doubt.", "r²SCAN+rVV10": 0.8, "CCSD(T) on a cluster": 1.07, "HSE06-D3(BJ)": 0.94, "rev-vdW-DF2": 0.83, "RPBE": 1.37, "ωB97M-V on a cluster": 0.98}], "agreement": {"margin": 0.03, "all methods but CCSD(T) on a cluster and RPBE and ωB97M-V on a cluster": {"on_each_member's_sign": {"agree": 1, "disagree": 0, "too_close_to_tell": 1}, "on_each_pair's_order": {"agree": 1, "disagree": 0}}, "all methods": {"on_each_member's_sign": {"agree": 1, "disagree": 1}, "on_each_pair's_order": {"agree": 1, "disagree": 0}}, "HSE06-D3(BJ) against r²SCAN+rVV10": {"on_each_member's_sign": {"agree": 1, "disagree": 0, "too_close_to_tell": 1}, "on_each_pair's_order": {"agree": 1, "disagree": 0}, "mean_difference": 0.195, "mean_absolute_difference_as_percent_of_the_mean_size": 37.5, "mean_absolute_difference_in_changes_between_members_as_percent_of_their_mean_size": 10.6}, "rev-vdW-DF2 against r²SCAN+rVV10": {"on_each_member's_sign": {"agree": 2, "disagree": 0}, "on_each_pair's_order": {"agree": 1, "disagree": 0}, "mean_difference": 0.075, "mean_absolute_difference_as_percent_of_the_mean_size": 14.4, "mean_absolute_difference_in_changes_between_members_as_percent_of_their_mean_size": 8.7}, "CCSD(T) on a cluster against r²SCAN+rVV10": {"on_each_member's_sign": {"agree": 1, "disagree": 1}, "on_each_pair's_order": {"agree": 1, "disagree": 0}, "mean_difference": 0.35, "mean_absolute_difference_as_percent_of_the_mean_size": 67.3, "mean_absolute_difference_in_changes_between_members_as_percent_of_their_mean_size": 15.4}, "RPBE against r²SCAN+rVV10": {"on_each_member's_sign": {"agree": 1, "disagree": 1}, "on_each_pair's_order": {"agree": 1, "disagree": 0}, "mean_difference": 0.8, "mean_absolute_difference_as_percent_of_the_mean_size": 153.8, "mean_absolute_difference_in_changes_between_members_as_percent_of_their_mean_size": 44.2}, "ωB97M-V on a cluster against r²SCAN+rVV10": {"on_each_member's_sign": {"agree": 1, "disagree": 1}, "on_each_pair's_order": {"agree": 1, "disagree": 0}, "mean_difference": 0.25, "mean_absolute_difference_as_percent_of_the_mean_size": 48.1, "mean_absolute_difference_in_changes_between_members_as_percent_of_their_mean_size": 13.5}}}, {"quantity": "the adsorption energy, in eV", "methods_and_checks": ["Plane-wave PAW DFT on slabs in VASP 6.6.1, with no zero-point terms. A learned potential proposed the structures, r²SCAN+rVV10 converged them, and any other method is a single point on those. Where 17 saddles from the same search were set against experiments, mostly for small molecules on silicon and metals, r²SCAN+rVV10's energy from the gas was off by 0.38 eV on average (70% of their mean size), and too low in 16. Against seven measured activation energies of eliminations from silanes, halodisilanes and germanes in the gas, r²SCAN+rVV10 with zero-point terms was off by 0.18 eV on average (8%), and missed our mark on the changes between like reactions (0.28 eV off, or about 100% of their mean size). On those molecules ωB97M-V (7%) and CCSD(T) (5%) met our marks. The highest step of one atom's removal didn't predict the measured activation energies of eight whole etches of Si and SiO₂, and missed our mark. Three of those, all by halogens or their atoms, had a stage for which no path to a stable product was found, and the other five were off by 0.8 eV on average (about 80%). These checks, and any counts of repeated searches, are from calculations in our DFT code, another code. The quickest 26 of 28 steps that were searched afresh in both codes had the same sort of outcome, though in one a search found only a part of the path. Their r²SCAN+rVV10 barriers and other energies differed by a mean 0.018 eV (under 2%), and by at most 0.05 eV but for two reaction energies (0.13 and 0.28 eV), whose searches probably found different products. The other 2 weren't compared. RPBE has no dispersion term, so can put a state that dispersion binds, as it does a large adsorbed molecule, far too high. The methods' agreement is therefore also counted without it. A value “on a cluster” is a hybrid's on the slab, corrected to the named method on a cluster that is cut from it, and so isn't independent of that hybrid's."], "members": [{"member": "H₂O", "note": "Its own record lists a doubt.", "r²SCAN+rVV10": -1.33, "CCSD(T) on a cluster": -1.11, "HSE06-D3(BJ)": -1.16, "rev-vdW-DF2": -1.19, "RPBE": -0.32, "ωB97M-V on a cluster": -1.16}, {"member": "a group of the surface", "note": "Its own record lists a doubt.", "r²SCAN+rVV10": -0.68, "CCSD(T) on a cluster": -0.59, "HSE06-D3(BJ)": -0.64, "rev-vdW-DF2": -0.64, "RPBE": -0.24, "ωB97M-V on a cluster": -0.6}, {"member": "none", "note": "Its own record lists a doubt.", "r²SCAN+rVV10": -0.69, "CCSD(T) on a cluster": -0.65, "HSE06-D3(BJ)": -0.67, "rev-vdW-DF2": -0.68, "RPBE": -0.38, "ωB97M-V on a cluster": -0.66}], "agreement": {"margin": 0.03, "all methods but CCSD(T) on a cluster and RPBE and ωB97M-V on a cluster": {"on_each_member's_sign": {"agree": 3, "disagree": 0}, "on_each_pair's_order": {"agree": 2, "disagree": 0, "too_close_to_tell": 1}}, "all methods": {"on_each_member's_sign": {"agree": 3, "disagree": 0}, "on_each_pair's_order": {"agree": 1, "disagree": 1, "too_close_to_tell": 1}}, "HSE06-D3(BJ) against r²SCAN+rVV10": {"on_each_member's_sign": {"agree": 3, "disagree": 0}, "on_each_pair's_order": {"agree": 2, "disagree": 0, "too_close_to_tell": 1}, "mean_difference": 0.0767, "mean_absolute_difference_as_percent_of_the_mean_size": 8.5, "mean_absolute_difference_in_changes_between_members_as_percent_of_their_mean_size": 23.1}, "rev-vdW-DF2 against r²SCAN+rVV10": {"on_each_member's_sign": {"agree": 3, "disagree": 0}, "on_each_pair's_order": {"agree": 2, "disagree": 0, "too_close_to_tell": 1}, "mean_difference": 0.0633, "mean_absolute_difference_as_percent_of_the_mean_size": 7.0, "mean_absolute_difference_in_changes_between_members_as_percent_of_their_mean_size": 20.0}, "CCSD(T) on a cluster against r²SCAN+rVV10": {"on_each_member's_sign": {"agree": 3, "disagree": 0}, "on_each_pair's_order": {"agree": 2, "disagree": 0, "too_close_to_tell": 1}, "mean_difference": 0.117, "mean_absolute_difference_as_percent_of_the_mean_size": 13.0, "mean_absolute_difference_in_changes_between_members_as_percent_of_their_mean_size": 27.7}, "RPBE against r²SCAN+rVV10": {"on_each_member's_sign": {"agree": 3, "disagree": 0}, "on_each_pair's_order": {"agree": 1, "disagree": 1, "too_close_to_tell": 1}, "mean_difference": 0.587, "mean_absolute_difference_as_percent_of_the_mean_size": 65.2, "mean_absolute_difference_in_changes_between_members_as_percent_of_their_mean_size": 107.7}, "ωB97M-V on a cluster against r²SCAN+rVV10": {"on_each_member's_sign": {"agree": 3, "disagree": 0}, "on_each_pair's_order": {"agree": 2, "disagree": 0, "too_close_to_tell": 1}, "mean_difference": 0.0933, "mean_absolute_difference_as_percent_of_the_mean_size": 10.4, "mean_absolute_difference_in_changes_between_members_as_percent_of_their_mean_size": 21.5}}}, {"quantity": "the reaction energy, in eV", "methods_and_checks": ["Plane-wave PAW DFT on slabs in VASP 6.6.1, with no zero-point terms. A learned potential proposed the structures, r²SCAN+rVV10 converged them, and any other method is a single point on those. Where 17 saddles from the same search were set against experiments, mostly for small molecules on silicon and metals, r²SCAN+rVV10's energy from the gas was off by 0.38 eV on average (70% of their mean size), and too low in 16. Against seven measured activation energies of eliminations from silanes, halodisilanes and germanes in the gas, r²SCAN+rVV10 with zero-point terms was off by 0.18 eV on average (8%), and missed our mark on the changes between like reactions (0.28 eV off, or about 100% of their mean size). On those molecules ωB97M-V (7%) and CCSD(T) (5%) met our marks. The highest step of one atom's removal didn't predict the measured activation energies of eight whole etches of Si and SiO₂, and missed our mark. Three of those, all by halogens or their atoms, had a stage for which no path to a stable product was found, and the other five were off by 0.8 eV on average (about 80%). These checks, and any counts of repeated searches, are from calculations in our DFT code, another code. The quickest 26 of 28 steps that were searched afresh in both codes had the same sort of outcome, though in one a search found only a part of the path. Their r²SCAN+rVV10 barriers and other energies differed by a mean 0.018 eV (under 2%), and by at most 0.05 eV but for two reaction energies (0.13 and 0.28 eV), whose searches probably found different products. The other 2 weren't compared. RPBE has no dispersion term, so can put a state that dispersion binds, as it does a large adsorbed molecule, far too high. The methods' agreement is therefore also counted without it. A value “on a cluster” is a hybrid's on the slab, corrected to the named method on a cluster that is cut from it, and so isn't independent of that hybrid's. A relay comes back unchanged, so it can't change this energy. Any differences here only show which forms of the surface and the product each case's search found."], "members": [{"member": "H₂O", "note": "Its own record lists a doubt. ", "CCSD(T) on a cluster": 0.96, "HSE06-D3(BJ)": 0.93, "rev-vdW-DF2": 0.87, "RPBE": 0.04, "ωB97M-V on a cluster": 0.94}, {"member": "a group of the surface", "note": "Its own record lists a doubt.", "r²SCAN+rVV10": 0.91, "CCSD(T) on a cluster": 0.9, "HSE06-D3(BJ)": 0.88, "rev-vdW-DF2": 0.81, "RPBE": -0.08, "ωB97M-V on a cluster": 0.89}, {"member": "none", "note": "Its own record lists a doubt. It's to the lowest product found. The path's own is +0.99 eV in r²SCAN+rVV10. ", "r²SCAN+rVV10": 0.88, "HSE06-D3(BJ)": 0.85, "rev-vdW-DF2": 0.78, "RPBE": -0.07}]}]}